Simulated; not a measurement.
{"property": "core-level binding energies and their shifts (XPS)", "surface": "bare W(110)", "species": "HNMe2 (dimethylamine), adsorbed whole. Its N is bonded to 1 W of the surface.", "structure_from": "r²SCAN+rVV10 in our DFT code relaxed it, after a search with a learned potential. It's the lowest structure found in which the adsorbate stays whole, and its reactions, which may lead lower, weren't searched for. In that functional it lies at -1.57 eV from the clean slab and the free adsorbate.", "series": ["Core levels after adsorption of ammonia and the methylamines on bare W(110), changing the number of methyl groups", "Core levels after adsorption of the secondary amines on bare W(110), changing the alkyl groups", "Core levels after adsorption of HNMe2 on the close-packed faces of bare metals, changing the metal", "Core levels after adsorption of HNMe2 on the metals, nitrides and oxides that meet in selective deposition, changing the surface"], "slab": "The slab was cut from the bulk crystal, with 4 atomic layers. The lowest 2 are held at the bulk's places. Here its cell has 64 W, 2 C, N and 7 H in all, on 1.13 nm², which makes 0.88 of the added species per nm².", "definition": "A binding energy is the energy that takes one electron out of that atom's core shell, with the other electrons relaxed and the nuclei held, as in the main line of an X-ray photoelectron spectrum (XPS). It counts from the Fermi level. For a shift from a gas, the clean face's work function is added. A shift is this line less the other, so that a positive one is a higher binding energy. Its initial-state part is the change in the depth of the shell's Kohn–Sham level without a hole, and its final-state part is the rest, which is negative where the hole is better screened. Satellites, multiplets and vibrations are left out.", "method": "Plane-wave PAW DFT in VASP 6.6.1, in r²SCAN, RPBE and PBEsol, all on that one structure, with a cutoff of 450 eV, real-space projectors, Gaussian smearing of 0.15 eV, a Γ-centred 3×3 mesh, and the Coulomb kernel cut off across the vacuum. The PAW files are W_sv_GW, C, N_GW and H. Each energy is the difference of two self-consistent total energies, with and without the hole (ΔSCF). The hole is spherical and has no spin, and the rest of the core is frozen. The runs have no spin. The electron goes to the Fermi level. Our own classical correction, for a charge and its mirror image with the calculated dipole, takes out the repulsion of the hole's periodic images. Charges are Bader's, from critic2, and count the hole's own. They're only a rough guide to a shift, since a hole makes its atom's basin swell, and the border between two atoms of one element moves easily. So a species' gain of Bader electrons overstates what the hole draws from the slab, most of all where its atom is bonded to the surface. A bond here is a distance within about 0.4 Å of the sum of two covalent radii.", "scale": "The calculation gives only differences, so each functional is made to match one measured line of each element, which no shift depends on: N 1s at 405.52 eV in NH3 gas (as given by Jana and Herbert, 2023); C 1s at 290.84 eV in CH4 gas (as given by Wang and Chong, 2025); W 4f7/2 at 31.4 eV from the Fermi level in tungsten (as given by the X-Ray Data Booklet).", "known_errors": "Our lab check was on faces of metals, clean and with atoms or small molecules. r²SCAN missed 19 measured shifts of the substrate's own top atoms by 0.07 eV on average, or 20% of their mean size (RPBE by 0.06 eV and PBEsol by 0.06 eV), and by 0.1 at most, and had the right sign in 15 of the 15 of 0.2 eV or more. It missed 34 binding energies by 0.20 eV on average, or 0.05% (RPBE by 0.26 eV and PBEsol by 0.27 eV), and by 0.7 at most. In a change of those from one species or surface to another it missed by 0.29 eV, or 23% of the changes' mean size. That met our own marks. It had no case like this one, with such a species on this sort of substrate, so these values' errors may be larger. On the molecules by which we chose the PAW files, r²SCAN's shifts differed on average from those of all-electron PySCF, whose whole core relaxes, by 0.04 eV for N (1%; 8 molecules; 0.02 eV in the final-state part alone), 0.05 eV for C (1%; 10 molecules; 0.03 eV in the final-state part alone) and 0.07 eV for W (1%; 4 molecules; 0.03 eV in the final-state part alone). In tests on Al, Cu or Ru, a line moved by 0.02 eV on average and 0.07 at most with the holes twice as far apart, at the same coverage (6 holes, in PBEsol); by 0.01 eV on average and 0.02 at most with a finer k-mesh (6 holes, in PBEsol); by 0.04 eV on average and 0.14 at most with a cutoff of 600 eV and exact projectors (6 holes, in r²SCAN). At the top of a tall species the holes' distance moved one by 0.11 eV. No thicker slab of a metal was tested. No shift of a surface species from a free molecule was checked against measurements, and such a one also has the error of the face's vacuum level. The lines are for this coverage, and include the field of the species in the other cells. In three PBEsol tests outside metals, a quarter of the coverage moved a line by 0.14 to 0.37 eV, or 14 to 27% of the species' change to the vacuum level. A line also depends on its structure: bonds 0.02 Å shorter moved one molecule's Hf 4f by 0.22 eV.", "substrate": {"about": "Its own lines are of a hole in a supercell of 64 atoms of the bulk crystal, at the slab's calculated lattice. The scales' crystals have lattices of their own, so even a pure metal's line can differ a little from the one that sets its scale.", "binding_energy_eV": {"W 4f7/2": {"r²SCAN": 31.39, "RPBE": 31.39, "PBEsol": 31.39}}, "clean_face's_work_function_eV": {"r²SCAN": 4.92, "RPBE": 4.68, "PBEsol": 4.92}, "work_function_with_the_species_in_r²SCAN_eV": 3.96}, "lines": [{"line": "N 1s", "atom": "N1", "which_is": "N in HNMe2, bonded to H and 2 C, and to W of the surface", "atoms_like_it_with_itself": 1, "bond_lengths_ang": {"H": [1.02], "C": [1.48, 1.48], "surface W": [2.31]}, "height_over_the_clean_face's_outermost_heavy_atom_ang": 2.4, "binding_energy_eV": {"r²SCAN": 400.08, "RPBE": 400.13, "PBEsol": 400.16}, "shifts": [{"from": "free HNMe2's N bonded to H and 2 C", "eV": {"r²SCAN": 0.13, "RPBE": -0.03, "PBEsol": 0.11}, "initial-state_part_in_r²SCAN_eV": 3.13, "final-state_part_in_r²SCAN_eV": -3.0}], "in_r²SCAN": {"bader_charge_without_and_with_the_hole_e": [-1.21, -1.24], "species'_gain_of_bader_electrons_with_the_hole": 0.41, "correction_for_the_hole's_images_already_included_eV": -0.03}}, {"line": "C 1s", "atom": "C2", "which_is": "C in HNMe2, bonded to 3 H and N", "atoms_like_it_with_itself": 2, "bond_lengths_ang": {"H": [1.09, 1.09, 1.1], "N": [1.48]}, "height_over_the_clean_face's_outermost_heavy_atom_ang": 3.1, "binding_energy_eV": {"r²SCAN": 285.76, "RPBE": 285.75, "PBEsol": 285.68}, "shifts": [{"from": "free HNMe2's C bonded to 3 H and N", "eV": {"r²SCAN": -0.73, "RPBE": -0.92, "PBEsol": -0.81}, "initial-state_part_in_r²SCAN_eV": 1.82, "final-state_part_in_r²SCAN_eV": -2.55}], "in_r²SCAN": {"bader_charge_without_and_with_the_hole_e": [0.32, -0.81], "species'_gain_of_bader_electrons_with_the_hole": 0.37, "correction_for_the_hole's_images_already_included_eV": -0.05}}, {"line": "W 4f7/2", "atom": "W3", "which_is": "surface W bonded to 10 W, and to N of the species", "atoms_like_it_with_itself": 1, "bond_lengths_ang": {"W": "2.74 to 3.20", "species N": [2.31]}, "height_over_the_clean_face's_outermost_heavy_atom_ang": 0.1, "binding_energy_eV": {"r²SCAN": 31.33, "RPBE": 31.32, "PBEsol": 31.33}, "shifts": [{"from": "the substrate's own line", "eV": {"r²SCAN": -0.06, "RPBE": -0.07, "PBEsol": -0.06}, "initial-state_part_in_r²SCAN_eV": 0.11, "final-state_part_in_r²SCAN_eV": -0.17}], "in_r²SCAN": {"bader_charge_without_and_with_the_hole_e": [0.23, -0.34], "correction_for_the_hole's_images_already_included_eV": 0.0}}], "agreement_of_the_functionals": {"shifts_whose_sign_they_agree_on": 1, "shifts_whose_sign_they_disagree_on": 0, "other_shifts_within_0.1_eV_of_zero_in_one_or_more": 2, "their_mean_span": "0.12 eV, or 38% of the shifts' mean size"}, "clean_face's_top_atoms'_binding_energies_in_r²SCAN_eV": ["W bonded to 10 W, 0.0 Å deep: 31.16", "W bonded to 14 W, 2.2 Å deep: 31.40"], "structure": {"about": "In Å, with z along the outward normal. The atoms with lines are numbered, and the rest of the species and the slab's nearest atoms follow.", "cell_ang": [[10.951, 0.0, 0.0], [-3.65, 10.325, 0.0], [0.0, 0.0, 21.0]], "atoms": ["N1 0.00 0.00 0.00", "C2 -0.01 -1.31 0.68", "W3 -0.11 -0.01 -2.30", "C -0.92 0.92 0.70", "H 0.76 -1.96 0.24", "H 0.20 -1.19 1.75", "H -0.98 -1.78 0.54", "H 0.94 0.39 0.09", "H -0.80 1.93 0.30", "H -0.70 0.94 1.78", "H -1.94 0.59 0.54", "W -2.84 -0.02 -2.46", "W -1.00 2.59 -2.46", "W 0.82 -2.60 -2.46", "W 2.66 0.01 -2.47", "W -1.01 -1.30 -4.61", "W 0.82 1.29 -4.61", "W -1.93 -2.60 -2.46", "W 1.74 2.58 -2.46", "W -1.91 1.27 -4.60", "W 1.71 -1.29 -4.60"]}, "run_times": ["the ground state of a slab in VASP, in PBEsol and then RPBE and then r²SCAN (74 atoms): 6,163 s on 16 vCPUs (AMD EPYC).", "a core hole of a slab in VASP, in PBEsol and then RPBE and then r²SCAN, 3 runs (74 atoms): 4,030 to 7,740 s each on 16 vCPUs (AMD EPYC)."]}